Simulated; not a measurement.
{"material": "Pm-3m LaCd(110) on P2₁/m Pt₆Si₅(001)", "family": "joints between two conductors", "design": {"substrate": "Pt6Si5", "film": "LaCd", "fit": 1}, "method": "One abrupt interface between two stoichiometric slabs in vacuum, at 0 K, with the film strained to the substrate. Indices are on the axes of each space group's standard setting. Each crystal was relaxed beforehand in r²SCAN+rVV10 in VASP. The learned potential PET-MAD ranked its faces and endings, and with D3 chose the arrangement, and but for magnetic metals and some other magnets set the film's thinning and inner displacements and each slab's far face, which DFT holds as they are. r²SCAN+rVV10 in our DFT code (PAW, 480 eV, dipole correction) relaxed up to 6 Å on each side of the interface, and the same atoms of each slab alone, for up to three pairs of endings. The values are those of the pair with the highest work of separation less the cost of its two cuts, which is the potential's less what the bare slabs gain in DFT.", "check_against_measurements": {"summary": "The works were compared with published values for 30 pairs. The 6 pairs of solid elements, whose values rest on estimated surface energies, were 0.27 J/m² off (root mean square), but the 24 of a metal on a carbide, nitride or boride, mostly measured as liquid drops and then raised by 28% (the median by which the solid metals' calculated surface energies exceed their liquids' measured surface tensions), were 1.3 J/m² too high on average, and their differences hardly beat predicting none (1.15 against 1.26 J/m²). The work functions of 41 faces, nearly all of elements, were 0.31 eV off, and 0.11 eV too low on average. Works between other compounds, and the distance, are unchecked. About a fifth of the library was added after this comparison: most of its magnets, ordered alloys and semimetals, every crystal of over 24 atoms, and those with Pr, Nd or a noble gas.", "properties": {"work of separation": {"bar": "missed, with an error in a change of 1.18 J/m², against a bar of 0.45 and 1.44 for predicting no change", "least_change_taken_as_resolved": "1.45 J/m²"}, "contact potential": {"bar": "missed, with an error in a change of 0.41 eV, against a bar of 0.30 and 0.82 for predicting no change", "least_change_taken_as_resolved": "0.45 eV"}}}, "warnings": ["Nothing tests how far the two crystals would react in time, or whether this interface could be grown. Other faces, endings or oxygen contents can give very different values."], "caution": "Some of these results are doubtful; see the notes after them.", "substrate": {"formula": "Pt6Si5", "space_group": "P2_1/m", "lattice_lengths_A": [6.174, 3.518, 15.455], "face": "(001)", "cells_in_the_ending": 1, "outer_planes_before_relaxing": "Pt, PtSi at 0.4 Å, Si at 1.7 Å, PtSi at 2.6 Å", "on_the_relaxed_bare_face": "each element's outermost atom lies at a depth of 0.0 Å for Pt and 0.1 Å for Si", "bare_work_function_eV": 5.2}, "film": {"formula": "LaCd", "space_group": "Pm-3m", "lattice_lengths_A": [3.905, 3.905, 3.905], "face": "(110)", "cells_in_the_ending": 1, "outer_planes_before_relaxing": "LaCd, LaCd at 2.8 Å", "on_the_relaxed_bare_face": "each element's outermost atom lies at a depth of 0.0 Å for Cd and 0.1 Å for La", "note": "The lattice lengths are the unstrained crystal's, and the bare levels the strained film's.", "bare_work_function_eV": 3.33}, "fit": "5 cells of LaCd(110) on 5 of Pt₆Si₅(001), with [1-1-2] along [120], in 108.6 Å² and 160 atoms; the film is strained by +4.6% and −3.7% in the plane and +0.7% along its normal", "values": {"work_of_separation_J_per_m2": 2.92, "shortest_distance_across_A": 2.79, "contact_potential_eV": -1.87}, "standard_errors": {}, "definitions": {"work_of_separation_J_per_m2": "The energy to part the interface into two relaxed slabs, with the film still strained.", "shortest_distance_across_A": "The shortest distance between an atom of the substrate and one of the film.", "contact_potential_eV": "The film's work function less the substrate's, on the bare faces that join."}, "search": ["the learned potential PET-MAD, with D3's dispersion, relaxed 30 placings of 3 pairs of endings, and has a work of separation of 3.03 J/m² for this one", "Pt₆Si₅ ends, before relaxing and in one cell of its face, in Pt, PtSi at 0.4 Å, Si at 1.7 Å, PtSi at 2.6 Å", "LaCd ends, before relaxing and in one cell of its face, in LaCd, LaCd at 2.8 Å"], "other_endings": ["in the same DFT with Pt₆Si₅ ending in PtSi, Pt at 0.4 Å, Pt at 2.0 Å, PtSi at 2.3 Å, which ranks 0.13 J/m² behind: contact potential −1.88 eV and work of separation 2.96 J/m², with a bare work function of 5.21 eV for Pt₆Si₅ and Cd–Pt nearest across (its joined cell's furthest atom, of La, moved 1.26 Å; less sure, for a rearranged joined cell)", "in the same DFT with Pt₆Si₅ ending in Si, PtSi at 0.8 Å, Pt₂ at 2.5 Å, which ranks 0.46 J/m² behind: contact potential −1.59 eV and work of separation 2.57 J/m², with a bare work function of 4.91 eV for Pt₆Si₅ and Cd–Si nearest across (its joined cell's furthest atom, of Pt, moved 1.60 Å; less sure, for a rearranged joined cell and a rearranged bare slab)"], "bonding": "shortest distance across 2.79 Å (Cd–Pt, the film's atom first); contacts within 1.17 times their covalent radii and 0.7 Å of both atoms' shortest: Cd–Pt 12.0 per nm² at 2.79–3.03 Å, La–Pt 12.9 per nm² at 2.94–3.57 Å, Cd–Si 0.9 per nm² at 2.95 Å, La–Si 7.4 per nm² at 3.13–3.42 Å", "structure": {"cell_A": [[-7.036, 6.174, 0.0], [-10.554, -6.174, 0.0], [0.0, 0.0, 40.32]], "symbols": "Pt Si Pt Si Pt Si Pt Pt Si Si Pt Pt Si Si Pt Pt Si Pt Si Pt Si Pt Pt Si Pt Si Pt Si Pt Pt Si Si Pt Pt Si Si Pt Pt Si Pt Si Pt Si Pt Pt Si Pt Si Pt Si Pt Pt Si Si Pt Pt Si Si Pt Pt Si Pt Si Pt Si Pt Pt Si Pt Si Pt Si Pt Pt Si Si Pt Pt Si Si Pt Pt Si Pt Si Pt Si Pt Pt Si Pt Si Pt Si Pt Pt Si Si Pt Pt Si Si Pt Pt Si Pt Si Pt Si Pt La Cd La Cd La Cd La Cd La Cd La Cd La Cd La Cd La Cd La Cd La Cd La Cd La Cd La Cd La Cd La Cd La Cd La Cd La Cd La Cd La Cd La Cd La Cd La Cd La Cd", "substrate_atoms": 110, "positions_from_the_learned_potential_A": [[-4.39, -1.56, 6.73], [-11.43, 0.79, 6.85], [-13.19, 2.35, 6.9], [-6.15, -1.81, 8.27], [-4.4, -0.2, 9.19], [-13.19, 1.57, 9.1], [-6.16, -1.91, 10.7], [-11.44, 1.98, 10.78], [-4.4, -0.45, 11.62], [-6.16, -3.55, 12.48], [-6.16, -1.22, 13.45], [-11.43, 1.22, 13.5], [-11.43, 3.55, 14.46], [-13.19, 0.45, 15.32], [-6.14, -1.95, 16.16], [-11.42, 1.89, 16.21], [-4.4, -1.56, 17.82], [-13.18, 0.22, 17.76], [-11.45, 1.81, 18.6], [-4.4, -2.45, 20.05], [-6.13, -0.88, 20.01], [-13.14, 1.42, 20.33], [-7.91, 4.61, 6.73], [-7.91, 0.79, 6.85], [-9.67, 2.35, 6.9], [-9.67, 4.36, 8.27], [-0.88, -0.2, 9.19], [-9.67, 1.57, 9.1], [-9.68, 4.26, 10.7], [-7.92, 1.98, 10.78], [-0.88, -0.45, 11.62], [-9.67, 2.62, 12.48], [-2.64, -1.22, 13.45], [-7.92, 1.22, 13.5], [-7.92, 3.55, 14.46], [-9.67, 0.45, 15.32], [-9.7, 4.22, 16.16], [-7.94, 1.93, 16.27], [-7.91, 4.38, 17.8], [-9.67, 0.19, 17.84], [-7.96, 1.74, 18.8], [-7.88, 3.72, 20.16], [-2.61, -0.93, 19.94], [-9.9, 1.35, 20.41], [-14.95, -1.56, 6.73], [-4.39, 0.79, 6.85], [-6.15, 2.35, 6.9], [-6.15, 4.36, 8.27], [-14.95, -0.2, 9.19], [-6.16, 1.57, 9.1], [-6.16, 4.26, 10.7], [-4.4, 1.98, 10.78], [-14.95, -0.45, 11.62], [-6.16, 2.62, 12.48], [-6.16, 4.96, 13.45], [-4.4, 1.22, 13.5], [-4.4, 3.55, 14.46], [-6.16, 0.45, 15.32], [-6.14, 4.23, 16.17], [-4.4, 1.89, 16.2], [-14.96, -1.57, 17.82], [-6.21, 0.22, 17.79], [-4.41, 1.82, 18.57], [-4.37, 3.74, 20.04], [-6.13, 5.29, 20.04], [-6.06, 1.46, 20.35], [-11.43, -1.56, 6.73], [-11.43, -5.39, 6.85], [-13.19, -3.83, 6.9], [-13.19, -1.81, 8.27], [-11.44, -0.2, 9.19], [-2.64, 1.57, 9.1], [-13.19, -1.91, 10.7], [-11.44, -4.19, 10.78], [-11.43, -0.45, 11.62], [-13.19, -3.55, 12.48], [-13.19, -1.22, 13.45], [-11.43, -4.96, 13.5], [-11.43, -2.62, 14.46], [-2.64, 0.45, 15.32], [-13.21, -1.97, 16.16], [-11.42, -4.25, 16.26], [-11.44, -1.76, 17.84], [-2.59, 0.22, 17.78], [-11.45, -4.4, 18.76], [-11.49, -2.49, 20.21], [-13.18, -0.89, 19.93], [-2.78, 1.38, 20.33], [-7.91, -1.56, 6.73], [-14.95, 0.79, 6.85], [-9.67, -3.83, 6.9], [-9.67, -1.81, 8.27], [-7.92, -0.2, 9.19], [-9.67, -4.6, 9.1], [-9.68, -1.91, 10.7], [-7.92, -4.19, 10.78], [-7.92, -0.45, 11.62], [-9.67, -3.55, 12.48], [-9.67, -1.22, 13.45], [-14.95, 1.22, 13.5], [-7.92, -2.62, 14.46], [-16.71, 0.45, 15.32], [-9.69, -1.95, 16.17], [-7.92, -4.26, 16.22], [-7.91, -1.71, 17.8], [-16.75, 0.22, 17.83], [-7.87, -4.37, 18.64], [-7.88, -2.42, 20.12], [-9.71, -0.97, 20.03], [-9.59, -4.71, 20.34], [-11.22, -4.75, 33.59], [-3.13, -1.05, 33.55], [-3.48, 0.8, 30.83], [-7.36, 5.74, 30.91], [-11.22, -4.75, 28.1], [-3.13, -1.05, 28.1], [-3.71, 0.88, 25.25], [-7.46, 5.7, 25.45], [-0.89, 0.43, 22.4], [-4.38, -0.13, 22.2], [-6.29, 0.19, 33.59], [-8.76, -2.28, 33.55], [-9.11, -0.43, 30.83], [-5.95, -1.67, 30.91], [-6.3, 0.19, 28.1], [-8.76, -2.28, 28.1], [-9.27, -0.69, 25.4], [-6.08, -1.48, 25.41], [-7.86, 0.33, 22.41], [-9.54, -2.81, 22.5], [-11.92, -1.05, 33.59], [-3.83, 2.66, 33.55], [-14.74, -1.66, 30.83], [-11.58, -2.9, 30.91], [-11.93, -1.05, 28.1], [-3.83, 2.66, 28.1], [-14.72, -1.58, 25.28], [-11.63, -3.12, 25.02], [-11.59, -0.18, 22.54], [-13.35, -3.05, 22.51], [-7.0, 3.89, 33.59], [-9.46, 1.42, 33.55], [-9.82, 3.27, 30.83], [-6.65, 2.04, 30.91], [-7.0, 3.89, 28.1], [-9.46, 1.42, 28.1], [-9.9, 3.3, 25.39], [-6.95, 1.84, 25.45], [-6.05, 3.34, 22.74], [-9.62, 3.37, 22.32], [-12.63, 2.66, 33.59], [-15.09, 0.19, 33.55], [-8.41, -4.13, 30.83], [-12.28, 0.8, 30.91], [-12.63, 2.66, 28.1], [-15.09, 0.19, 28.1], [-8.46, -4.31, 25.29], [-12.32, 0.9, 25.45], [-6.06, -3.03, 22.68], [-14.94, 0.11, 22.24]], "relaxed_positions_A": [[-4.39, -1.56, 6.73], [-11.43, 0.79, 6.85], [-13.19, 2.35, 6.9], [-6.15, -1.81, 8.27], [-4.4, -0.2, 9.19], [-13.19, 1.57, 9.1], [-6.16, -1.91, 10.7], [-11.44, 1.98, 10.78], [-4.4, -0.45, 11.62], [-6.16, -3.55, 12.48], [-6.16, -1.22, 13.45], [-11.43, 1.22, 13.5], [-11.43, 3.55, 14.46], [-13.19, 0.45, 15.32], [-6.16, -1.94, 16.16], [-11.43, 1.91, 16.21], [-4.39, -1.62, 17.78], [-13.18, 0.23, 17.76], [-11.45, 1.8, 18.61], [-4.39, -2.46, 20.04], [-6.09, -0.86, 20.02], [-13.16, 1.42, 20.33], [-7.91, 4.61, 6.73], [-7.91, 0.79, 6.85], [-9.67, 2.35, 6.9], [-9.67, 4.36, 8.27], [-0.88, -0.2, 9.19], [-9.67, 1.57, 9.1], [-9.68, 4.26, 10.7], [-7.92, 1.98, 10.78], [-0.88, -0.45, 11.62], [-9.67, 2.62, 12.48], [-2.64, -1.22, 13.45], [-7.92, 1.22, 13.5], [-7.92, 3.55, 14.46], [-9.67, 0.45, 15.32], [-9.67, 4.22, 16.15], [-7.92, 1.92, 16.26], [-7.91, 4.42, 17.8], [-9.68, 0.23, 17.82], [-7.95, 1.75, 18.78], [-7.87, 3.73, 20.15], [-2.62, -0.94, 19.93], [-9.87, 1.33, 20.44], [-14.95, -1.56, 6.73], [-4.39, 0.79, 6.85], [-6.15, 2.35, 6.9], [-6.15, 4.36, 8.27], [-14.95, -0.2, 9.19], [-6.16, 1.57, 9.1], [-6.16, 4.26, 10.7], [-4.4, 1.98, 10.78], [-14.95, -0.45, 11.62], [-6.16, 2.62, 12.48], [-6.16, 4.96, 13.45], [-4.4, 1.22, 13.5], [-4.4, 3.55, 14.46], [-6.16, 0.45, 15.32], [-6.14, 4.24, 16.16], [-4.41, 1.89, 16.2], [-14.95, -1.58, 17.81], [-6.19, 0.23, 17.8], [-4.4, 1.81, 18.57], [-4.34, 3.72, 20.04], [-6.09, 5.29, 20.05], [-6.08, 1.48, 20.33], [-11.43, -1.56, 6.73], [-11.43, -5.39, 6.85], [-13.19, -3.83, 6.9], [-13.19, -1.81, 8.27], [-11.44, -0.2, 9.19], [-2.64, 1.57, 9.1], [-13.19, -1.91, 10.7], [-11.44, -4.19, 10.78], [-11.43, -0.45, 11.62], [-13.19, -3.55, 12.48], [-13.19, -1.22, 13.45], [-11.43, -4.96, 13.5], [-11.43, -2.62, 14.46], [-2.64, 0.45, 15.32], [-13.21, -1.96, 16.16], [-11.42, -4.25, 16.25], [-11.43, -1.8, 17.81], [-2.61, 0.23, 17.77], [-11.44, -4.42, 18.77], [-11.46, -2.47, 20.18], [-13.18, -0.89, 19.92], [-2.77, 1.37, 20.33], [-7.91, -1.56, 6.73], [-14.95, 0.79, 6.85], [-9.67, -3.83, 6.9], [-9.67, -1.81, 8.27], [-7.92, -0.2, 9.19], [-9.67, -4.6, 9.1], [-9.68, -1.91, 10.7], [-7.92, -4.19, 10.78], [-7.92, -0.45, 11.62], [-9.67, -3.55, 12.48], [-9.67, -1.22, 13.45], [-14.95, 1.22, 13.5], [-7.92, -2.62, 14.46], [-16.71, 0.45, 15.32], [-9.66, -1.94, 16.17], [-7.92, -4.27, 16.22], [-7.91, -1.65, 17.82], [-16.73, 0.23, 17.83], [-7.86, -4.34, 18.63], [-7.85, -2.4, 20.11], [-9.69, -0.96, 19.98], [-9.55, -4.71, 20.35], [-10.98, -4.62, 33.68], [-2.88, -0.91, 33.64], [-3.24, 0.94, 30.93], [-7.11, 5.88, 31.0], [-10.98, -4.62, 28.2], [-2.89, -0.91, 28.2], [-3.69, 0.85, 25.38], [-7.42, 5.74, 25.51], [-0.91, 0.47, 22.41], [-4.37, -0.01, 22.25], [-6.05, 0.32, 33.68], [-8.51, -2.15, 33.64], [-8.87, -0.3, 30.93], [-5.71, -1.53, 31.0], [-6.05, 0.32, 28.2], [-8.52, -2.15, 28.2], [-9.37, -0.62, 25.55], [-6.17, -1.48, 25.53], [-7.87, 0.32, 22.41], [-9.53, -2.84, 22.45], [-11.68, -0.92, 33.68], [-3.59, 2.79, 33.64], [-14.5, -1.53, 30.93], [-11.34, -2.77, 31.0], [-11.68, -0.91, 28.2], [-3.59, 2.79, 28.2], [-14.62, -1.47, 25.38], [-11.66, -3.12, 24.99], [-11.58, -0.2, 22.52], [-13.36, -3.03, 22.48], [-6.76, 4.02, 33.68], [-9.22, 1.56, 33.64], [-9.57, 3.41, 30.93], [-6.41, 2.17, 31.0], [-6.76, 4.03, 28.2], [-9.22, 1.56, 28.2], [-9.89, 3.38, 25.5], [-6.96, 1.86, 25.49], [-6.03, 3.38, 22.74], [-9.62, 3.37, 22.33], [-12.38, 2.79, 33.68], [-14.85, 0.32, 33.64], [-8.17, -4.0, 30.93], [-12.04, 0.94, 31.0], [-12.39, 2.79, 28.2], [-14.85, 0.32, 28.2], [-8.52, -4.17, 25.38], [-12.37, 1.04, 25.47], [-6.06, -3.0, 22.7], [-14.91, 0.21, 22.33]], "largest_force_eV_per_A": 0.093}, "notes_on_the_results": {"warnings": ["The joined cell has rearranged, moving an atom of Cd in LaCd by 1.9 Å, and another search could end elsewhere."]}, "run_times": ["structure search with the learned potential PET-MAD and D3 (160 atoms): 245 s on 16 vCPUs (Intel Xeon).", "r²SCAN+rVV10 relaxation of a slab in our DFT code, 6 runs (110 to 160 atoms): 159 to 754 s each on 16 vCPUs (AMD EPYC, Intel Xeon).", "r²SCAN+rVV10 single point of a slab in our DFT code, 3 runs (160 atoms): 386 to 460 s each on 60 vCPUs (Intel Xeon).", "r²SCAN+rVV10 single point of a slab in our DFT code, 3 runs (110 atoms): 118 to 153 s each on 16 vCPUs (AMD EPYC).", "r²SCAN+rVV10 relaxation of a slab in our DFT code (50 atoms): 151 s on 16 vCPUs (AMD EPYC).", "r²SCAN+rVV10 single point of a slab in our DFT code (50 atoms): 385 s on 16 vCPUs (AMD EPYC)."]}